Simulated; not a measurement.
{"step": "H2* + Br* → HBr* + H*", "covered_by": "Br*, 4 in the cell, or 3.6 a nm²", "face": "Mo(110)", "about": "Part of a network of reactions for the thermal atomic layer deposition of Mo on itself. The slab was cut from the crystal at rev-vdW-DF2's lattice (a = 3.149 Å), and is 6.7 Å thick, with its lowest 50% of atoms held. In rev-vdW-DF2's tests of this slab with Cl, CO and an adatom, a finer k-mesh than the energies' moved an energy of adsorption by up to 0.03 eV (1.5%), a wider cell (where the site was the same) by 0.02 eV (0.8%), and more held layers by 0.02 eV (0.9%), where the percentages are of those energies' mean size. ", "method": "Plane-wave PAW DFT in our DFT code. rev-vdW-DF2 made the structures and vibrations, from starts that learned potentials proposed, and r²SCAN+rVV10, optB88-vdW and RPBE are single points on those structures. optB88-vdW is close kin to rev-vdW-DF2, so their agreement shows little. RPBE has no dispersion, so it binds large fragments too weakly, to the slab and to each other. A star marks what is adsorbed. Energies are electronic, with no zero-point energy unless they say so. PET-MAD ran with D3 dispersion. The slab is Mo64, with its lowest 32 atoms held, in a cell of 1.12 nm² by 27.5 Å, with a dipole correction. Its k-mesh is 2×2 shifted for structures and 3×3 for energies, which are extrapolated from a Gaussian smearing of 0.2 eV. Each energy had a search for lower electronic states. rev-vdW-DF2's also tested for a magnet, and the other methods have spin only where it found one. In a bond or a structure the slab's atoms are marked (s) and the layer's (l), and z is from the slab's highest atom under the layer alone. Atoms count as bonded within 1.22 times the sum of their covalent radii plus 0.1 Å, and hollows of different stacking aren't told apart. Wavenumbers are with the slab held still, so by the reduced mass the stretch of a bond to one of its atoms is too low, by up to about half where that atom is much the lighter. The layer is held still too, so the stretch of a heavy atom's bond to one of its light atoms can be several times too low. The layer's copies are spectators, and whatever the equation names is added to them. Every structure has that same count, which stay whole on the slab but are arranged anew, and its energy is taken against the layer alone, as its own search arranged it, which needn't be the lowest way. What is added can squeeze the spectators into the rest of a small cell, which can cost more than on a wide face at this coverage. Only a metal atom that is added, bare or in a complex, may bond to spectators, and not if one of its ligands is their like. Any other bond to one counts as another species, and so as another step. Whether such a layer would form, or last at a process's temperature, isn't tested here. Each reactant and product is at its lowest found, in a cell of its own with the whole layer. But H2* was sought by landing the free molecule, so a lower form may lie behind a barrier. A path may pass through such a form, and the values still count from the given one.", "the_layer_alone_in_rev-vdW-DF2": {"copies_by_their_bonds": {"Br to 3 Mo": 4}}, "search": "The learned potential PET-MAD began 36 scans and 80 guesses with the bonds half made, and refined the lowest. DFT tried 1 of its lowest paths, and a lower one may exist. Moves between sites, of the spectators too, are taken to be faster than the step.", "known_errors": ["Against 15 barriers of small molecules on Ru, Rh, Ir and NiAl, derived from measurements (three are those of functionals that match molecular beams, one of them RPBE), the mean absolute error was 0.41 eV (46% of the mean size) in rev-vdW-DF2, 0.50 (55%) in r²SCAN+rVV10, 0.35 (39%) in optB88-vdW and 0.16 (18%) in RPBE. On average rev-vdW-DF2 put the 7 from the gas 0.56 eV (77%) too low, the 5 splittings on the surface 0.29 eV (31%) too low and the 3 recombinations 0.28 eV (22%) too high. In rev-vdW-DF2, 29 differences between them of over 0.2 eV (0.87 on average) were 58% off, and 86% had the right sign. So rev-vdW-DF2 missed our pass mark (0.2 eV and 25%, with differences under 50% off and 85% right in sign). RPBE met it. Trends between faces are barely tested. No measured case had a halogen, a precursor or a large ligand, or was on Mo or a silicide.", "That check is of clean faces. Among spectators only two values were checked, water's binding among O on Ru and CO's barrier to burning among O on Rh (with 0.44 of a layer, against the measured 0.5), and the mean absolute error was 0.18 eV (20% of the mean size) in rev-vdW-DF2, 0.33 (37%) in r²SCAN+rVV10, 0.18 (21%) in optB88-vdW and 0.27 (30%) in RPBE. These are too few for a pass.", "A lower arrangement may exist. A fragment that is no step's reactant has seldom had such a start.", "Of 161 random states and tops on covered faces, a search twice as long from another seed found one lower by over 0.1 eV for 29 (18%), by 1.12 eV at most, and only a higher one for 25. It found one for 1 of the 2 that had none.", "In 14 random cases with no spin in the narrower cells, VASP's r²SCAN+rVV10 gave the saddles' heights over their two ends within 0.008 eV of this program's on average (1.0% of their mean size), and 0.04 eV at worst."], "outcome": "In DFT a rough band between a minimum of the reactants and one of the products showed no saddle above both, so the top is the highest minimum on it.", "top_above_the_reactants_eV": {"covered": {"rev-vdW-DF2": 1.85, "r²SCAN+rVV10": 1.99, "optB88-vdW": 1.87, "RPBE": 1.85, "range": "0.14 eV, 7% of their mean size (0.14 eV without RPBE)"}}, "top_above_the_products_eV": {"covered": {"rev-vdW-DF2": 0.51, "r²SCAN+rVV10": 0.59, "optB88-vdW": 0.5, "RPBE": 0.53, "range": "0.09 eV, 17% of their mean size (0.09 eV without RPBE)"}}, "reaction_energy_eV": {"covered": {"rev-vdW-DF2": 1.35, "r²SCAN+rVV10": 1.41, "optB88-vdW": 1.37, "RPBE": 1.32, "range": "0.09 eV, 7% of their mean size (0.06 eV without RPBE)", "signs": "agree"}, "clean": {"rev-vdW-DF2": 1.55, "r²SCAN+rVV10": 1.65, "optB88-vdW": 1.57, "RPBE": 1.53}}, "rates": {"about": "By transition-state theory, at kT/h over the highest in free energy of the top and the two sides, with no tunnelling, diffusion or count of equivalent paths. Where two fragments meet, a constant is per site, and is to be multiplied by both coverages. The adsorbate's atoms vibrate harmonically on a rigid slab, with imaginary modes and those under 50 cm⁻¹ raised to that, which understates the entropy of what is loosely bound. They leave out the layer's own vibrations and the entropy of its arrangements.", "°C": [200, 300, 400], "forward": {"rev-vdW-DF2_zero_point_change_to_the_top_eV": -0.04, "rev-vdW-DF2_prefactor_over_the_top_at_300_°C_per_s": "3.0e+13", "log10_rate_constant_per_s": {"rev-vdW-DF2": [-5.9, -2.5, 0.0], "r²SCAN+rVV10": [-7.4, -3.7, -1.1], "optB88-vdW": [-6.1, -2.6, -0.2], "RPBE": [-5.8, -2.4, 0.0], "range": [1.6, 1.3, 1.1], "range_without_RPBE": [1.5, 1.2, 1.1]}}, "backward": {"rev-vdW-DF2_zero_point_change_to_the_top_eV": -0.01, "rev-vdW-DF2_prefactor_over_the_top_at_300_°C_per_s": "2.0e+13", "log10_rate_constant_per_s": {"rev-vdW-DF2": [7.9, 8.9, 9.7], "r²SCAN+rVV10": [7.0, 8.2, 9.1], "optB88-vdW": [7.9, 9.0, 9.7], "RPBE": [7.6, 8.7, 9.5], "range": [0.9, 0.8, 0.6], "range_without_RPBE": [0.9, 0.8, 0.6]}}}, "in_rev-vdW-DF2": {"apart": {"H2*": "H to 1 Mo (×2)", "Br*": "Br to 3 Mo", "HBr*": "Br to 2 Mo", "H*": "H to 3 Mo"}, "along_the_path": {"before": {"eV_against_the_top_on_the_structures_mesh": -1.3, "parting_H1–H2_Å": 0.75, "forming_H1–Br3_Å": 5.76, "bonded": "Br to 3 Mo"}, "top": {"eV_against_the_top_on_the_structures_mesh": 0.0, "parting_H1–H2_Å": 2.66, "forming_H1–Br3_Å": 1.52, "bonded": "H to 2 Mo; Br to 2 Mo"}, "after": {"eV_against_the_top_on_the_structures_mesh": 0.0, "parting_H1–H2_Å": 2.66, "forming_H1–Br3_Å": 1.52, "bonded": "H to 2 Mo; Br to 2 Mo"}}, "at_the_top": {"bonds_to_the_slab_Å": {"H2–Mo(s)": [1.89, 1.89], "Br3–Mo(s)": [2.72, 2.75]}, "own_bonds_Å": {"H1–Br3": 1.52}, "bader_charge_e": -0.52, "bader_charges_e": {"H1": 0.08, "H2": -0.42, "Br3": -0.18}, "work_function_eV": {"the_layer_alone": 4.43, "with_it": 4.26}, "wavenumbers_cm-1": "49 63 105 280 364 401 1155 1325 1760", "to_the_nearest_spectators_Å": ["H2–Br(l) 3.03", "H2–Br(l) 3.48", "H1–Br(l) 3.76"], "structure_Å": "H1 0.00 0.00 2.92; H2 -0.68 -2.04 1.34; Br3 1.32 0.47 2.32; Mo(s) -0.28 -3.37 0.07; Mo(s) -1.17 -0.89 -0.07; Mo(s) 0.61 1.70 -0.03; Mo(s) 1.65 -0.85 -0.04; Br(l) 1.09 -4.38 2.11; Br(l) -4.04 -2.55 2.09; Br(l) -3.50 1.13 2.14"}}, "doubts": ["Some of these results are doubtful; see the notes after them."], "notes_on_the_results": {"doubts": ["On PET-MAD 17 of 40 starts of H2* on the clean face broke up, so it may split as it lands. Its state is only the lowest that stayed whole."]}, "run_times": ["a search for a fragment's layers with the learned potential PET-MAD (78 atoms): 1,186 s on 16 vCPUs (AMD EPYC).", "anneals by molecular dynamics, and relaxations with a learned potential, and not DFT (68 atoms): 87 s on one shared H100.", "relaxations with a learned potential, and not DFT (68 atoms): 1 s on one shared H100.", "rev-vdW-DF2 relaxation of a slab in our DFT code, 4 runs (68 atoms): 43 to 48 s each on 16 vCPUs (AMD EPYC).", "rev-vdW-DF2 single point on a slab in our DFT code, with a search for lower electronic states, 4 runs (68 to 71 atoms): 43 to 309 s each on 16 vCPUs (AMD EPYC).", "a search for a fragment's poses with the learned potential PET-MAD (66 atoms): 113 s on 16 vCPUs (AMD EPYC).", "a search for a step's saddles with the learned potential PET-MAD, 2 runs (67 to 71 atoms): 347 to 1,167 s each on 16 vCPUs (AMD EPYC).", "a search for a fragment's poses among spectators with the learned potential PET-MAD (70 atoms): 278 s on 16 vCPUs (Intel Xeon).", "rev-vdW-DF2 search for a saddle and its ends in our DFT code, with the learned potential PET-MAD choosing the steps (71 atoms): 2,356 s on 16 vCPUs (AMD EPYC).", "r²SCAN+rVV10 single point on a slab in our DFT code, with a search for lower electronic states, 2 runs (68 to 71 atoms): 321 to 372 s each on 16 vCPUs (Intel Xeon).", "optB88-vdW single point on a slab in our DFT code, with a search for lower electronic states, 2 runs (68 to 71 atoms): 42 to 257 s each on 16 vCPUs (AMD EPYC, Intel Xeon).", "RPBE single point on a slab in our DFT code, with a search for lower electronic states, 2 runs (68 to 71 atoms): 42 to 51 s each on 16 vCPUs (AMD EPYC).", "rev-vdW-DF2 force constants of an adsorbate by finite differences in our DFT code (71 atoms): 223 s on 16 vCPUs (Intel Xeon)."]}